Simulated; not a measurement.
{"material": "amorphous TaYO₄ on GaSb", "family": "amorphous insulators on silicon, germanium and other cubic channels", "design": {"channel": "GaSb", "host": "Y", "guest": "Ta", "share": 0.5, "nitrogen": 0}, "what": "one periodic stack of amorphous TaYO₄ and GaSb(001), with two interfaces", "formula": "Ga48Ta25Y25O112Sb40", "method": "A stack is periodic, with two abrupt interfaces on GaSb(001), and has no native oxide, interlayer, hydrogen or fixed charge. Both of the channel's faces end in Ga. The insulator has just enough extra anions to take the electrons of the faces' cut bonds. The insulator was melted and quenched between the faces by the learned potential PET-MAD, with every mass set to 25 u, under restraints that keep the channel whole, its back bonds free of anions, the anions apart and the film unpolarised. Then r²SCAN relaxed it for up to about eight steps at one k-point, with the channel's inner planes held, and lined up the two sides by the potentials at their atoms. The insulator's edges are medians over 6 cells of the glass alone, which PET-MAD quenched and r²SCAN relaxed. They are from PBE0 with 1/ε∞ of exact exchange, in one snapshot of PET-MAD's zero-point and 300 K vibrations. The channel's edges are HSE06's at r²SCAN's lattice, with the valence edge raised as spin–orbit coupling raises r²SCAN's. The code is our DFT code, but for the channel's lattice and spin–orbit shift and the glass's ε∞, which are VASP's.", "check_against_measurements": {"summary": "This method failed its check, against internal photoemission from one group on 12 channels and photoemission from seven groups on silicon. Between channels, a change in the insulator's conduction edge over the channel's valence edge was 0.68 eV off (root mean square), where 0.5 was allowed and predicting no change gives 0.70. A change of insulator was 0.69 eV off for electrons, against 0.64, and 0.87 for holes, against 0.92. Without silica, both were about twice as far off as predicting no change. Against internal photoemission, the conduction edges of insulators other than silica lay 0.5 eV too low on silicon, on average, and 0.5 eV too high on germanium. Barriers for holes were 0.7 eV too high on average, and Al₂O₃'s and HfO₂'s on silicon 0.9 to 2.3 eV too high. Nine of the alloy channels weren't compared, SiGe among them. The channel's gap, which the barrier for electrons subtracts, is unchecked, as are the density, the permittivity and the bonds.", "properties": {}}, "caveats": ["The potential feels no long-range field, and it sets where the ions near the interface end up, and so the interface's dipole. Melting eight pairs again in r²SCAN moved their mean barriers by up to 0.7 eV, and the standard errors leave that out.", "A stack has a gap if r²SCAN gives it over 0.3 eV at its one k-point. The others are averaged in, and the mean is unsound if they are the majority.", "By our own rule, a cell is partly crystallised if its cations' strongest Bragg peak is over half a perfect crystal's. Glassy ones have 0.15 to 0.4 of it, and some lie between.", "The hybrid's gaps of these glasses can miss those of real films by about 2 eV either way. Silica's is 9.9 eV against a measured 8.9 (Afanas'ev and Stesmans, 2000)."], "this_stack": {"electron_barrier_ev": 2.227, "hole_barrier_ev": 3.189, "r2scan_gap_at_one_k_point_ev": 0.843}, "mean_of_all_stacks": {"electron_barrier_ev": 1.841, "hole_barrier_ev": 3.574, "percent_with_a_gap": 100.0}, "partly_crystallised": false, "strongest_bragg_peak_of_the_cations": 0.19, "mean_atom_of_the_channel_faces": {"bonds_to_insulator_anions": 2.0, "bonds_to_insulator_cations": 0.0, "bonds_along_the_face": 0.0, "share_with_under_four_bonds": 0.062}, "largest_force_left_ev_angstrom": 0.213, "quench_ps": 13.8, "structure_from_learned_potential": {"lattice_angstrom": [[12.272, 0.0, 0.0], [0.0, 12.272, 0.0], [0.0, 0.0, 34.03]], "sites_fractional": [["Ga", 0.0295, 0.0411, 0.4592], ["Ga", 0.2303, 0.2358, 0.4643], ["Ga", 0.06, 0.5515, 0.4411], ["Ga", 0.2532, 0.7311, 0.4425], ["Ga", 0.4634, 0.9186, 0.4621], ["Ga", 0.7478, 0.2742, 0.4536], ["Ga", 0.4955, 0.5139, 0.4438], ["Ga", 0.7209, 0.7007, 0.452], ["Sb", 0.1349, 0.3697, 0.4081], ["Sb", 0.3782, 0.1153, 0.4192], ["Sb", 0.1223, 0.8821, 0.4111], ["Sb", 0.3727, 0.6196, 0.3941], ["Sb", 0.6284, 0.3849, 0.404], ["Sb", 0.8724, 0.1292, 0.4122], ["Sb", 0.6272, 0.867, 0.4106], ["Sb", 0.8816, 0.6291, 0.4026], ["Ga", 0.9976, 0.2494, 0.3635], ["Ga", 0.2524, 0.0027, 0.3649], ["Ga", 0.0032, 0.7611, 0.3609], ["Ga", 0.243, 0.4897, 0.3576], ["Ga", 0.4974, 0.2441, 0.3646], ["Ga", 0.7511, 0.001, 0.3642], ["Ga", 0.5065, 0.755, 0.3596], ["Ga", 0.7561, 0.5045, 0.3587], ["Sb", 0.125, 0.125, 0.3155], ["Sb", 0.375, 0.375, 0.3155], ["Sb", 0.125, 0.625, 0.3155], ["Sb", 0.375, 0.875, 0.3155], ["Sb", 0.625, 0.125, 0.3155], ["Sb", 0.875, 0.375, 0.3155], ["Sb", 0.625, 0.625, 0.3155], ["Sb", 0.875, 0.875, 0.3155], ["Ga", 0.0, 0.0, 0.2705], ["Ga", 0.25, 0.25, 0.2705], ["Ga", 0.0, 0.5, 0.2705], ["Ga", 0.25, 0.75, 0.2705], ["Ga", 0.5, 0.0, 0.2705], ["Ga", 0.75, 0.25, 0.2705], ["Ga", 0.5, 0.5, 0.2705], ["Ga", 0.75, 0.75, 0.2705], ["Sb", 0.125, 0.375, 0.2254], ["Sb", 0.375, 0.125, 0.2254], ["Sb", 0.125, 0.875, 0.2254], ["Sb", 0.375, 0.625, 0.2254], ["Sb", 0.625, 0.375, 0.2254], ["Sb", 0.875, 0.125, 0.2254], ["Sb", 0.625, 0.875, 0.2254], ["Sb", 0.875, 0.625, 0.2254], ["Ga", 0.0, 0.25, 0.1803], ["Ga", 0.25, 0.0, 0.1803], ["Ga", 0.0, 0.75, 0.1803], ["Ga", 0.25, 0.5, 0.1803], ["Ga", 0.5, 0.25, 0.1803], ["Ga", 0.75, 0.0, 0.1803], ["Ga", 0.5, 0.75, 0.1803], ["Ga", 0.75, 0.5, 0.1803], ["Sb", 0.125, 0.125, 0.1352], ["Sb", 0.375, 0.375, 0.1352], ["Sb", 0.125, 0.625, 0.1352], ["Sb", 0.375, 0.875, 0.1352], ["Sb", 0.625, 0.125, 0.1352], ["Sb", 0.875, 0.375, 0.1352], ["Sb", 0.625, 0.625, 0.1352], ["Sb", 0.875, 0.875, 0.1352], ["Ga", 0.9962, 0.0065, 0.0894], ["Ga", 0.2473, 0.258, 0.089], ["Ga", 0.003, 0.4932, 0.0897], ["Ga", 0.2435, 0.7554, 0.0903], ["Ga", 0.5058, 0.9967, 0.0907], ["Ga", 0.7442, 0.2577, 0.0884], ["Ga", 0.4989, 0.4989, 0.0889], ["Ga", 0.7473, 0.7531, 0.0893], ["Sb", 0.1166, 0.3665, 0.0406], ["Sb", 0.3887, 0.1326, 0.0477], ["Sb", 0.1239, 0.8871, 0.0459], ["Sb", 0.3626, 0.6233, 0.0464], ["Sb", 0.6046, 0.3612, 0.041], ["Sb", 0.8718, 0.1331, 0.0428], ["Sb", 0.6231, 0.8777, 0.0419], ["Sb", 0.8783, 0.6262, 0.0474], ["Ga", 0.0048, 0.212, 0.9871], ["Ga", 0.2864, 0.9868, 0.0079], ["Ga", 0.9954, 0.7608, 0.0035], ["Ga", 0.1959, 0.5429, 0.0036], ["Ga", 0.5044, 0.1953, 0.9855], ["Ga", 0.7321, 0.0274, 0.9982], ["Ga", 0.4551, 0.7776, 0.0056], ["Ga", 0.7187, 0.5205, 0.0152], ["O", 0.8697, 0.5527, 0.723], ["O", 0.582, 0.4382, 0.8161], ["O", 0.2502, 0.022, 0.7431], ["Ta", 0.8677, 0.8582, 0.6853], ["Y", 0.026, 0.6546, 0.712], ["Y", 0.0677, 0.3452, 0.6998], ["O", 0.1026, 0.4126, 0.523], ["O", 0.9644, 0.752, 0.6629], ["O", 0.4408, 0.1114, 0.5319], ["O", 0.2714, 0.4138, 0.7892], ["Y", 0.2682, 0.4989, 0.514], ["Y", 0.7544, 0.1101, 0.6292], ["O", 0.5901, 0.1134, 0.6104], ["Ta", 0.4862, 0.7125, 0.5083], ["O", 0.4136, 0.9833, 0.6029], ["O", 0.751, 0.0489, 0.8039], ["O", 0.2603, 0.736, 0.8786], ["O", 0.6492, 0.5877, 0.9755], ["O", 0.3263, 0.1989, 0.6085], ["O", 0.9068, 0.7765, 0.7377], ["Ta", 0.1775, 0.509, 0.6318], ["O", 0.9801, 0.993, 0.5076], ["O", 0.4348, 0.965, 0.684], ["Y", 0.6567, 0.6723, 0.6456], ["Ta", 0.5478, 0.7514, 0.8318], ["Ta", 0.1333, 0.0614, 0.709], ["O", 0.6069, 0.2142, 0.7849], ["O", 0.0297, 0.0547, 0.7563], ["Ta", 0.5942, 0.0498, 0.8004], ["O", 0.424, 0.2884, 0.8377], ["O", 0.8432, 0.9767, 0.727], ["O", 0.8927, 0.3744, 0.6771], ["Y", 0.1224, 0.0669, 0.8185], ["O", 0.4328, 0.4537, 0.4875], ["Ta", 0.8794, 0.126, 0.7227], ["O", 0.7627, 0.516, 0.6397], ["Y", 0.1323, 0.6976, 0.9261], ["O", 0.0017, 0.1678, 0.6919], ["O", 0.0342, 0.9157, 0.5894], ["O", 0.0255, 0.8022, 0.8126], ["O", 0.7355, 0.7888, 0.6868], ["O", 0.2201, 0.207, 0.8145], ["O", 0.9624, 0.5412, 0.4808], ["Ta", 0.4135, 0.0052, 0.7383], ["Ta", 0.3102, 0.2272, 0.6681], ["O", 0.1963, 0.5169, 0.9469], ["O", 0.4273, 0.0782, 0.7905], ["O", 0.176, 0.8788, 0.9311], ["O", 0.5206, 0.7727, 0.6193], ["O", 0.9269, 0.3152, 0.5578], ["Ta", 0.9867, 0.0333, 0.5604], ["Ta", 0.4525, 0.1274, 0.5853], ["O", 0.2121, 0.3381, 0.655], ["O", 0.2288, 0.0884, 0.665], ["O", 0.17, 0.0923, 0.8843], ["Y", 0.3382, 0.2483, 0.7708], ["Ta", 0.1477, 0.0288, 0.9323], ["O", 0.3714, 0.7922, 0.4696], ["O", 0.5701, 0.8947, 0.8118], ["Y", 0.6573, 0.1538, 0.9119], ["O", 0.1827, 0.6124, 0.4671], ["O", 0.6489, 0.6541, 0.8125], ["O", 0.7216, 0.7668, 0.9361], ["O", 0.7549, 0.282, 0.6083], ["O", 0.36, 0.6544, 0.5341], ["O", 0.4663, 0.3747, 0.7445], ["Y", 0.7218, 0.4989, 0.8526], ["Y", 0.4763, 0.2783, 0.5083], ["O", 0.227, 0.7067, 0.7836], ["Ta", 0.7316, 0.5989, 0.5501], ["O", 0.1195, 0.6669, 0.9923], ["O", 0.5757, 0.032, 0.7437], ["O", 0.0691, 0.4068, 0.61], ["O", 0.5761, 0.1236, 0.8526], ["O", 0.8182, 0.776, 0.8113], ["O", 0.0308, 0.3176, 0.9498], ["O", 0.6502, 0.2354, 0.4931], ["O", 0.44, 0.3143, 0.6625], ["O", 0.5094, 0.2838, 0.5695], ["O", 0.6437, 0.1398, 0.9795], ["Y", 0.371, 0.8482, 0.9143], ["Ta", 0.5734, 0.2926, 0.8334], ["O", 0.6462, 0.3199, 0.881], ["Ta", 0.1762, 0.768, 0.8306], ["O", 0.8383, 0.6223, 0.8745], ["Y", 0.3936, 0.6277, 0.6008], ["O", 0.1014, 0.4309, 0.8734], ["O", 0.6572, 0.5803, 0.7078], ["O", 0.2944, 0.7976, 0.6199], ["O", 0.3892, 0.8567, 0.7537], ["Ta", 0.8677, 0.1564, 0.8315], ["O", 0.949, 0.0243, 0.8321], ["O", 0.8451, 0.3425, 0.4892], ["O", 0.5298, 0.8578, 0.5091], ["O", 0.8657, 0.2093, 0.7679], ["O", 0.408, 0.1633, 0.7147], ["O", 0.0599, 0.6849, 0.8675], ["O", 0.1849, 0.7387, 0.7038], ["O", 0.3195, 0.5434, 0.6526], ["Ta", 0.913, 0.7388, 0.8539], ["Y", 0.9041, 0.913, 0.7842], ["O", 0.8652, 0.8671, 0.997], ["O", 0.7673, 0.9972, 0.9441], ["O", 0.8476, 0.9675, 0.6485], ["O", 0.8442, 0.0924, 0.5709], ["O", 0.0069, 0.3866, 0.7641], ["O", 0.3695, 0.8838, 0.9827], ["O", 0.5385, 0.7738, 0.8866], ["O", 0.8027, 0.328, 0.8252], ["Ta", 0.9505, 0.4317, 0.5183], ["O", 0.0872, 0.1406, 0.5695], ["Ta", 0.6022, 0.668, 0.9318], ["O", 0.7594, 0.6713, 0.5024], ["O", 0.255, 0.0803, 0.9648], ["O", 0.5645, 0.6437, 0.465], ["Y", 0.7663, 0.252, 0.5441], ["O", 0.3862, 0.593, 0.7371], ["O", 0.8896, 0.8576, 0.8874], ["O", 0.7404, 0.3711, 0.7419], ["O", 0.0702, 0.9398, 0.686], ["O", 0.4842, 0.2055, 0.933], ["O", 0.8278, 0.5273, 0.7979], ["O", 0.6343, 0.375, 0.6785], ["O", 0.0036, 0.2251, 0.8318], ["O", 0.2057, 0.2342, 0.7199], ["O", 0.403, 0.7554, 0.6854], ["O", 0.7498, 0.6893, 0.5915], ["Ta", 0.4173, 0.867, 0.6402], ["Y", 0.7648, 0.6652, 0.7575], ["Y", 0.3609, 0.1653, 0.8857], ["Y", 0.4633, 0.4846, 0.6898], ["O", 0.0234, 0.0824, 0.9583], ["Y", 0.5817, 0.2466, 0.72], ["O", 0.7557, 0.1645, 0.694], ["O", 0.8851, 0.5294, 0.5556], ["O", 0.4272, 0.677, 0.8176], ["Y", 0.124, 0.3548, 0.8162], ["Ta", 0.3189, 0.731, 0.7307], ["O", 0.1306, 0.6435, 0.6165], ["O", 0.2573, 0.2941, 0.9153], ["Ta", 0.7647, 0.4621, 0.6922], ["Y", 0.4187, 0.5028, 0.7914], ["O", 0.8126, 0.1583, 0.8808], ["O", 0.2097, 0.9113, 0.8287], ["Y", 0.5993, 0.3803, 0.6127], ["O", 0.2847, 0.3002, 0.5108], ["O", 0.3935, 0.0005, 0.8947], ["O", 0.5302, 0.5428, 0.63], ["Y", 0.1736, 0.2958, 0.5712], ["O", 0.9743, 0.7649, 0.9479], ["O", 0.4695, 0.7153, 0.9547], ["O", 0.5716, 0.645, 0.5476], ["O", 0.1006, 0.5126, 0.6834], ["Ta", 0.8401, 0.8589, 0.9427], ["Y", 0.8907, 0.4098, 0.6113], ["O", 0.6873, 0.4495, 0.5589], ["Ta", 0.1452, 0.3864, 0.9222], ["O", 0.2661, 0.4763, 0.5797], ["Y", 0.1171, 0.819, 0.6348], ["Ta", 0.8543, 0.3877, 0.7777], ["O", 0.6019, 0.5631, 0.8945], ["O", 0.1195, 0.1472, 0.4757]]}, "structure_after_r2scan": {"lattice_angstrom": [[12.272, 0.0, 0.0], [0.0, 12.272, 0.0], [0.0, 0.0, 34.03]], "sites_fractional": [["Ga", 0.029, 0.0411, 0.4578], ["Ga", 0.233, 0.233, 0.4646], ["Ga", 0.0593, 0.5493, 0.4409], ["Ga", 0.2521, 0.7307, 0.4424], ["Ga", 0.465, 0.9156, 0.4604], ["Ga", 0.7477, 0.2734, 0.4522], ["Ga", 0.4932, 0.5117, 0.4423], ["Ga", 0.7193, 0.6976, 0.4504], ["Sb", 0.1369, 0.368, 0.4088], ["Sb", 0.3789, 0.1092, 0.4196], ["Sb", 0.1218, 0.8818, 0.4115], ["Sb", 0.3708, 0.6199, 0.3935], ["Sb", 0.6286, 0.385, 0.4032], ["Sb", 0.8719, 0.1288, 0.4117], ["Sb", 0.6272, 0.8647, 0.4099], ["Sb", 0.8833, 0.6281, 0.4027], ["Ga", 0.9982, 0.2499, 0.3635], ["Ga", 0.2516, 0.0014, 0.3647], ["Ga", 0.0033, 0.7617, 0.3609], ["Ga", 0.2416, 0.488, 0.3574], ["Ga", 0.497, 0.2424, 0.3648], ["Ga", 0.7519, 0.0011, 0.3635], ["Ga", 0.5058, 0.7536, 0.359], ["Ga", 0.7572, 0.5052, 0.3584], ["Sb", 0.125, 0.125, 0.3155], ["Sb", 0.375, 0.375, 0.3155], ["Sb", 0.125, 0.625, 0.3155], ["Sb", 0.375, 0.875, 0.3155], ["Sb", 0.625, 0.125, 0.3155], ["Sb", 0.875, 0.375, 0.3155], ["Sb", 0.625, 0.625, 0.3155], ["Sb", 0.875, 0.875, 0.3155], ["Ga", 0.0, 0.0, 0.2705], ["Ga", 0.25, 0.25, 0.2705], ["Ga", 0.0, 0.5, 0.2705], ["Ga", 0.25, 0.75, 0.2705], ["Ga", 0.5, 0.0, 0.2705], ["Ga", 0.75, 0.25, 0.2705], ["Ga", 0.5, 0.5, 0.2705], ["Ga", 0.75, 0.75, 0.2705], ["Sb", 0.125, 0.375, 0.2254], ["Sb", 0.375, 0.125, 0.2254], ["Sb", 0.125, 0.875, 0.2254], ["Sb", 0.375, 0.625, 0.2254], ["Sb", 0.625, 0.375, 0.2254], ["Sb", 0.875, 0.125, 0.2254], ["Sb", 0.625, 0.875, 0.2254], ["Sb", 0.875, 0.625, 0.2254], ["Ga", 0.0, 0.25, 0.1803], ["Ga", 0.25, 0.0, 0.1803], ["Ga", 0.0, 0.75, 0.1803], ["Ga", 0.25, 0.5, 0.1803], ["Ga", 0.5, 0.25, 0.1803], ["Ga", 0.75, 0.0, 0.1803], ["Ga", 0.5, 0.75, 0.1803], ["Ga", 0.75, 0.5, 0.1803], ["Sb", 0.125, 0.125, 0.1352], ["Sb", 0.375, 0.375, 0.1352], ["Sb", 0.125, 0.625, 0.1352], ["Sb", 0.375, 0.875, 0.1352], ["Sb", 0.625, 0.125, 0.1352], ["Sb", 0.875, 0.375, 0.1352], ["Sb", 0.625, 0.625, 0.1352], ["Sb", 0.875, 0.875, 0.1352], ["Ga", 0.9998, 0.0032, 0.0894], ["Ga", 0.2489, 0.256, 0.0887], ["Ga", 0.0029, 0.4914, 0.0899], ["Ga", 0.2454, 0.7527, 0.09], ["Ga", 0.5066, 0.9957, 0.0903], ["Ga", 0.7463, 0.2543, 0.0886], ["Ga", 0.4989, 0.4977, 0.089], ["Ga", 0.7474, 0.7525, 0.0893], ["Sb", 0.1138, 0.3601, 0.0403], ["Sb", 0.3875, 0.1285, 0.0463], ["Sb", 0.1254, 0.8827, 0.0445], ["Sb", 0.3599, 0.6163, 0.0455], ["Sb", 0.6045, 0.3569, 0.0412], ["Sb", 0.8709, 0.125, 0.0433], ["Sb", 0.6198, 0.8716, 0.0409], ["Sb", 0.8786, 0.6243, 0.0475], ["Ga", 0.0005, 0.2043, 0.9877], ["Ga", 0.2878, 0.9815, 0.0056], ["Ga", 0.9955, 0.7555, 0.0026], ["Ga", 0.1925, 0.5354, 0.003], ["Ga", 0.512, 0.1943, 0.9869], ["Ga", 0.7324, 0.0188, 0.9987], ["Ga", 0.4524, 0.7693, 0.0047], ["Ga", 0.7185, 0.5172, 0.0162], ["O", 0.8712, 0.5487, 0.7223], ["O", 0.5772, 0.4232, 0.8176], ["O", 0.2511, 0.03, 0.7443], ["Ta", 0.8598, 0.8563, 0.6855], ["Y", 0.023, 0.6543, 0.711], ["Y", 0.0662, 0.3439, 0.6992], ["O", 0.1032, 0.4072, 0.522], ["O", 0.9604, 0.7551, 0.6623], ["O", 0.442, 0.1116, 0.5322], ["O", 0.2791, 0.4091, 0.7929], ["Y", 0.2668, 0.4968, 0.5127], ["Y", 0.7529, 0.1109, 0.6285], ["O", 0.586, 0.122, 0.6132], ["Ta", 0.4876, 0.7097, 0.5072], ["O", 0.4165, 0.9836, 0.6032], ["O", 0.7526, 0.0435, 0.8041], ["O", 0.2554, 0.7257, 0.877], ["O", 0.6455, 0.578, 0.9759], ["O", 0.3254, 0.1999, 0.6079], ["O", 0.8955, 0.7718, 0.736], ["Ta", 0.1741, 0.5083, 0.6306], ["O", 0.9792, 0.9959, 0.5064], ["O", 0.4331, 0.959, 0.6838], ["Y", 0.6539, 0.6675, 0.6431], ["Ta", 0.5524, 0.7424, 0.8319], ["Ta", 0.1337, 0.0555, 0.7084], ["O", 0.6001, 0.2053, 0.7846], ["O", 0.0277, 0.0413, 0.7537], ["Ta", 0.5933, 0.0393, 0.8], ["O", 0.4243, 0.2693, 0.8412], ["O", 0.8334, 0.9694, 0.729], ["O", 0.8925, 0.3718, 0.6756], ["Y", 0.1234, 0.0593, 0.8163], ["O", 0.4296, 0.4505, 0.4856], ["Ta", 0.8792, 0.1145, 0.7192], ["O", 0.7603, 0.5121, 0.6388], ["Y", 0.129, 0.6876, 0.9256], ["O", 0.0085, 0.1626, 0.6917], ["O", 0.0282, 0.9186, 0.5882], ["O", 0.0169, 0.7824, 0.8103], ["O", 0.7267, 0.7966, 0.6795], ["O", 0.2169, 0.2021, 0.8124], ["O", 0.9636, 0.5428, 0.4813], ["Ta", 0.4135, 0.0023, 0.7374], ["Ta", 0.3078, 0.2312, 0.6698], ["O", 0.1863, 0.5062, 0.9465], ["O", 0.4302, 0.0663, 0.7915], ["O", 0.1719, 0.8688, 0.9303], ["O", 0.5164, 0.769, 0.6177], ["O", 0.9216, 0.3142, 0.557], ["Ta", 0.9841, 0.0366, 0.559], ["Ta", 0.451, 0.1296, 0.5856], ["O", 0.2076, 0.337, 0.6525], ["O", 0.2314, 0.0925, 0.6658], ["O", 0.1649, 0.0813, 0.8827], ["Y", 0.3438, 0.2443, 0.7726], ["Ta", 0.1436, 0.0189, 0.931], ["O", 0.3711, 0.7926, 0.4688], ["O", 0.5763, 0.8838, 0.8106], ["Y", 0.6624, 0.1435, 0.9131], ["O", 0.183, 0.6103, 0.4666], ["O", 0.6442, 0.6356, 0.8117], ["O", 0.7169, 0.7579, 0.9377], ["O", 0.7539, 0.2808, 0.6083], ["O", 0.3613, 0.6514, 0.5329], ["O", 0.468, 0.3739, 0.7443], ["Y", 0.7182, 0.4837, 0.8533], ["Y", 0.476, 0.2772, 0.5074], ["O", 0.2237, 0.6929, 0.7828], ["Ta", 0.7333, 0.594, 0.5486], ["O", 0.1209, 0.6622, 0.9917], ["O", 0.5751, 0.0197, 0.7435], ["O", 0.068, 0.4076, 0.6073], ["O", 0.5846, 0.1114, 0.8529], ["O", 0.8106, 0.7668, 0.8119], ["O", 0.0182, 0.309, 0.9495], ["O", 0.6495, 0.2365, 0.4918], ["O", 0.4376, 0.3156, 0.6624], ["O", 0.5099, 0.2848, 0.5686], ["O", 0.6503, 0.1375, 0.9804], ["Y", 0.3675, 0.837, 0.9128], ["Ta", 0.5729, 0.2774, 0.8354], ["O", 0.648, 0.3095, 0.8824], ["Ta", 0.1698, 0.7549, 0.8292], ["O", 0.8336, 0.6105, 0.874], ["Y", 0.3892, 0.6242, 0.5997], ["O", 0.0939, 0.4188, 0.8734], ["O", 0.661, 0.5804, 0.7073], ["O", 0.2904, 0.7986, 0.6184], ["O", 0.3799, 0.8542, 0.7523], ["Ta", 0.8662, 0.145, 0.832], ["O", 0.9521, 0.0151, 0.8313], ["O", 0.8465, 0.3406, 0.4874], ["O", 0.5328, 0.8541, 0.507], ["O", 0.8671, 0.198, 0.764], ["O", 0.4123, 0.1602, 0.7154], ["O", 0.0553, 0.6748, 0.867], ["O", 0.1829, 0.7313, 0.7037], ["O", 0.3154, 0.5411, 0.6523], ["Ta", 0.9082, 0.7273, 0.8539], ["Y", 0.8979, 0.9048, 0.785], ["O", 0.8658, 0.861, 0.9962], ["O", 0.7636, 0.9886, 0.944], ["O", 0.86, 0.9831, 0.6545], ["O", 0.8412, 0.0928, 0.5704], ["O", 0.0066, 0.3788, 0.7632], ["O", 0.3699, 0.8767, 0.981], ["O", 0.5398, 0.7653, 0.8864], ["O", 0.7917, 0.3065, 0.8235], ["Ta", 0.9518, 0.4283, 0.5169], ["O", 0.0848, 0.1434, 0.5683], ["Ta", 0.5982, 0.6578, 0.9322], ["O", 0.7597, 0.6625, 0.5003], ["O", 0.2578, 0.0702, 0.9606], ["O", 0.5638, 0.642, 0.4633], ["Y", 0.7615, 0.2543, 0.5433], ["O", 0.3889, 0.5897, 0.737], ["O", 0.8849, 0.8469, 0.8869], ["O", 0.7427, 0.3662, 0.741], ["O", 0.0864, 0.9322, 0.6842], ["O", 0.4867, 0.1932, 0.9342], ["O", 0.8276, 0.5093, 0.7986], ["O", 0.6322, 0.3759, 0.6787], ["O", 0.9983, 0.2215, 0.828], ["O", 0.2162, 0.2478, 0.7197], ["O", 0.3992, 0.7505, 0.684], ["O", 0.7505, 0.6852, 0.59], ["Ta", 0.4146, 0.8639, 0.6391], ["Y", 0.7645, 0.6499, 0.76], ["Y", 0.3573, 0.1549, 0.8905], ["Y", 0.4621, 0.4839, 0.6895], ["O", 0.0244, 0.0746, 0.9594], ["Y", 0.5831, 0.2463, 0.72], ["O", 0.7546, 0.1633, 0.693], ["O", 0.8863, 0.5268, 0.5543], ["O", 0.4272, 0.6786, 0.8173], ["Y", 0.1252, 0.35, 0.8155], ["Ta", 0.3171, 0.7255, 0.7298], ["O", 0.1279, 0.6431, 0.6151], ["O", 0.2466, 0.282, 0.9173], ["Ta", 0.7658, 0.4597, 0.6916], ["Y", 0.4232, 0.5018, 0.7916], ["O", 0.82, 0.1469, 0.8824], ["O", 0.1992, 0.8985, 0.8258], ["Y", 0.5983, 0.3775, 0.613], ["O", 0.2857, 0.2967, 0.5113], ["O", 0.3891, 0.988, 0.8924], ["O", 0.5268, 0.5403, 0.6292], ["Y", 0.1783, 0.2936, 0.5714], ["O", 0.9706, 0.7543, 0.9471], ["O", 0.4638, 0.7031, 0.9539], ["O", 0.5736, 0.641, 0.5459], ["O", 0.0943, 0.5117, 0.6816], ["Ta", 0.836, 0.8495, 0.9424], ["Y", 0.8899, 0.4087, 0.6099], ["O", 0.6881, 0.445, 0.5579], ["Ta", 0.1347, 0.3754, 0.9224], ["O", 0.2659, 0.4779, 0.5792], ["Y", 0.1118, 0.8177, 0.6313], ["Ta", 0.8545, 0.3694, 0.7779], ["O", 0.6, 0.5544, 0.8941], ["O", 0.1187, 0.1478, 0.4736]]}, "definitions": "The barrier for holes is the channel's valence edge less the insulator's, and that for electrons is the insulator's conduction edge less the channel's. By our own rule, the glass's valence edge passes over one filled level for every 20 anions, which in oxides usually puts it 0.2 to 0.7 eV under the highest, and with nitrogen can put it further. Its conduction edge passes over up to as many empty levels that are spread over fewer than ten atoms.", "run_times": ["r²SCAN and HSE06 on the channel's crystal in our DFT code (8 atoms): 64 s on 16 vCPUs (AMD EPYC).", "melt, quench and vibrations of the glass with PET-MAD, 6 runs (96 atoms): 1,339 to 1,531 s each on 4 vCPUs (AMD EPYC).", "r²SCAN relaxation of the glass in our DFT code, 6 runs (96 atoms): 94 to 526 s each on 16 vCPUs (AMD EPYC, Intel Xeon).", "levels of the glass in our DFT code, once with HSE06 and twice with dielectric-dependent PBE0, 6 runs (96 atoms): 187 to 313 s each on 16 vCPUs (AMD EPYC, Intel Xeon).", "melt and quench of the insulator on the channel with PET-MAD, 10 runs (250 atoms): 611 to 1,445 s each on 16 vCPUs (AMD EPYC, Intel Xeon).", "r²SCAN relaxation of the stack in our DFT code, 10 runs (250 atoms): 317 to 1,042 s each on 16 vCPUs (AMD EPYC, Intel Xeon)."]}